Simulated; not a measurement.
{"conductor": "CuAl2 (θ phase)", "space_group": "I4/mcm (140)", "shape": "a free-standing (101) film with both faces ending in Al that, as cut, lies 0.34 Å above the next layer, of Cu", "atoms_in_the_bare_cut's_repeat": "Al12Cu6", "cover_on_the_upper_face": "Cl", "nominal_thickness_nm_at_r²SCAN's_lattice": 1.12, "series": ["The (101) films of CuAl2 (θ phase) with both faces ending in Al that, as cut, lies 0.34 Å above the next layer, of Cu, with Cl on the upper face", "Covers on the 1.12 nm (101) film of CuAl2 (θ phase) with both faces ending in Al that, as cut, lies 0.34 Å above the next layer, of Cu"], "about": "The ballistic conductance counts the channels that are open along the current, with the atoms at rest. It's the most that this perfect periodic structure could pass, with ideal contacts, and isn't a resistivity: a real line conducts far less once it's longer than a mean free path, and roughness can scatter its surface's states most.", "method": "Plane-wave PAW DFT in VASP, in r²SCAN, PBEsol and RPBE, at 450 eV, with the datasets Al, Cl and Cu, about 13 Å of vacuum and no dipole correction. The structure is r²SCAN's, and in PBEsol and RPBE it's scaled evenly to that method's own bulk volume, without being relaxed again. The self-consistent run, which gives the work function, has a Gaussian smearing of 0.06 eV, and k-points that span 60 Å or more. In its fixed potential we took the bands and their slopes at 192 k-points in r²SCAN. Our own script then continued each level linearly across its cell of that mesh, found the chemical potential at 300 K, and averaged the number of open channels over the electrons' energies. The bulk's values are calculated likewise, along the same direction. The nominal thickness is that of a layer that holds the conductor's atoms at the bulk's mean volume for an atom. The adsorption energy is over the bare film and half of a molecule of Cl2, at 0 K and with no zero-point energy, so a negative one binds. 1 fΩ m² is 10⁻¹⁵ Ω m², and one quantum is 77.5 µS.", "structure_found_by": "It's a flat cut through the crystal. It keeps r²SCAN's bulk lattice along its plane, in the shortest repeat. PBEsol relaxed all its atoms, both as cut and from a shaken start with no symmetry. The shaken one ended no lower, to within 7 meV, so r²SCAN then relaxed the other. Longer repeats and other packings weren't searched, so it needn't be the lowest form, and a real film might reconstruct or break up. One Cl atom in each repeat was then set on the upper face at 6 places in turn, and the whole film was shaken and relaxed in PBEsol. Those ended up to 0.56 eV apart, and r²SCAN relaxed the lowest, in any symmetry that it nearly had and that cost it no energy. Other coverages, other orders and starts beneath the face weren't tried. The cover has one atom in each repeat of the bare film, or 4.3 per nm². It's perfectly ordered, so it changes the bands but scatters nothing. Its atoms lie 4.9 Å apart, in rows that are 4.7 Å apart and run at 0° to [1-1-1] and 52° to [010]. r²SCAN's relaxation has 0.1 eV of smearing, and k-points that span 40 Å or more. With those it also tried a start with parallel moments and one with mixed signs. No moment of 0.1 μB stayed that lowers the cell by 3 meV, so the final runs start with no spin.", "tests": "Our sums gave free electrons' exact conductance within 1% in one, two and three dimensions, but they can miscount at a node or a small gap, usually upwards, unless the mesh there is very fine. Several metals' bulk conductances are within about 1% of those that a second code, our DFT code, gave by another method, and CoSi's and CuAl2's within 3%. A finer mesh moved most tested bulks' by at most about 1%. In seven films, of Cu, Ru, Mo, NiAl, MoP, CoSi and NbAs, a cutoff of 600 eV, 5 Å more vacuum, denser k-points or a finer mesh for the bands moved r²SCAN's conductance by at most 1.1%, its excess energy by 0.4% and its work function by 0.03 eV (0.7%). ", "lab_check": "The conductance hasn't been checked against measurements. The work functions missed our check, on 24 clean faces of ten elements, in films of 1.5 nm or more, against Derry, Kern and Worth's recommended values (as arXiv:1902.07811 quotes them). On average r²SCAN's were 0.28 eV (5.9%) off, PBEsol's 0.20 eV (4.2%) and RPBE's 0.41 eV (8.7%), mostly too low, where our mark was 5%. Their changes between faces were 38 to 43% off, against a mark of 35%, though about 89% had the right sign.", "doubts": ["Some of these results are doubtful; see the notes after them."], "results": {"r²SCAN": {"ballistic_conductance_along": {"[1-1-1]": {"in_quanta_of_2e2_over_h_per_nm_of_width": 6.28, "per_area_of_the_cross_section_per_fOhm_m2": 0.433, "the_bulk's_per_fOhm_m2": 0.955, "over_the_bulk's": 0.454, "over_the_bare_film's": 0.8, "quanta_with_the_chemical_potential_shifted_by_eV": {"-0.2": 7.93, "-0.1": 6.99, "+0.1": 6.36, "+0.2": 6.22}, "conductivity_over_the_bulk's_if_all_states_had_one_lifetime": 0.293}, "[010]": {"in_quanta_of_2e2_over_h_per_nm_of_width": 6.77, "per_area_of_the_cross_section_per_fOhm_m2": 0.467, "the_bulk's_per_fOhm_m2": 0.928, "over_the_bulk's": 0.503, "over_the_bare_film's": 0.776, "quanta_with_the_chemical_potential_shifted_by_eV": {"-0.2": 8.74, "-0.1": 7.59, "+0.1": 7.26, "+0.2": 7.28}, "conductivity_over_the_bulk's_if_all_states_had_one_lifetime": 0.295}}, "density_of_states_at_the_chemical_potential_per_eV_and_atom_of_the_conductor": 0.278, "the_bulk's_density_of_states": 0.309, "mean_of_the_two_faces'_work_functions_eV": 4.76, "adsorption_energy_eV_per_atom": -2.56}, "PBEsol": {"lengths_scaled_by": 1.0025, "ballistic_conductance_along": {"[1-1-1]": {"in_quanta_of_2e2_over_h_per_nm_of_width": 6.43, "per_area_of_the_cross_section_per_fOhm_m2": 0.442, "the_bulk's_per_fOhm_m2": 0.983, "over_the_bulk's": 0.45, "over_the_bare_film's": 0.806, "quanta_with_the_chemical_potential_shifted_by_eV": {"-0.2": 8.04, "-0.1": 7.24, "+0.1": 6.48, "+0.2": 6.51}, "conductivity_over_the_bulk's_if_all_states_had_one_lifetime": 0.279}, "[010]": {"in_quanta_of_2e2_over_h_per_nm_of_width": 7.04, "per_area_of_the_cross_section_per_fOhm_m2": 0.485, "the_bulk's_per_fOhm_m2": 0.954, "over_the_bulk's": 0.508, "over_the_bare_film's": 0.784, "quanta_with_the_chemical_potential_shifted_by_eV": {"-0.2": 8.79, "-0.1": 7.88, "+0.1": 7.4, "+0.2": 7.41}, "conductivity_over_the_bulk's_if_all_states_had_one_lifetime": 0.293}}, "density_of_states_at_the_chemical_potential_per_eV_and_atom_of_the_conductor": 0.308, "the_bulk's_density_of_states": 0.327, "mean_of_the_two_faces'_work_functions_eV": 4.7, "adsorption_energy_eV_per_atom": -2.38}, "RPBE": {"lengths_scaled_by": 1.0202, "ballistic_conductance_along": {"[1-1-1]": {"in_quanta_of_2e2_over_h_per_nm_of_width": 6.46, "per_area_of_the_cross_section_per_fOhm_m2": 0.437, "the_bulk's_per_fOhm_m2": 0.971, "over_the_bulk's": 0.449, "over_the_bare_film's": 0.817, "quanta_with_the_chemical_potential_shifted_by_eV": {"-0.2": 7.93, "-0.1": 7.23, "+0.1": 6.4, "+0.2": 6.56}, "conductivity_over_the_bulk's_if_all_states_had_one_lifetime": 0.273}, "[010]": {"in_quanta_of_2e2_over_h_per_nm_of_width": 7.09, "per_area_of_the_cross_section_per_fOhm_m2": 0.479, "the_bulk's_per_fOhm_m2": 0.943, "over_the_bulk's": 0.508, "over_the_bare_film's": 0.791, "quanta_with_the_chemical_potential_shifted_by_eV": {"-0.2": 8.55, "-0.1": 7.81, "+0.1": 7.22, "+0.2": 7.31}, "conductivity_over_the_bulk's_if_all_states_had_one_lifetime": 0.291}}, "density_of_states_at_the_chemical_potential_per_eV_and_atom_of_the_conductor": 0.325, "the_bulk's_density_of_states": 0.335, "mean_of_the_two_faces'_work_functions_eV": 4.62, "adsorption_energy_eV_per_atom": -2.17}}, "agreement_on_the_conductance_per_area": {"[1-1-1]": {"range_across_methods_as_percent_of_their_mean": 2, "it_is": "below the bulk's in every method"}, "[010]": {"range_across_methods_as_percent_of_their_mean": 4, "it_is": "below the bulk's in every method"}}, "inside_the_film": {"about": "In r²SCAN. The shares of the conductance along [1-1-1] weigh each state by its projections on the atoms' spheres, which favour d orbitals.", "layers": 18, "spacings_of_the_top_layers_in_the_bulk_and_here_A": [[0.34, 0.201], [0.34, 0.511], [1.192, 1.039]], "the_cover": {"atoms_per_nm2": 4.3, "height_over_the_conductor's_highest_atom_A": 1.85, "bonds_within_1.25_times_its_shortest_A": {"Al": [2.18], "Cu": [2.5]}, "percent_of_the_conductance": 1.6}, "percent_of_the_conductance_by_layer_from_the_top": [["Al", 2.0], ["Cu", 7.7], ["Al", 3.9], ["Al", 3.7], ["Cu", 8.8], ["Al", 3.8], ["Al", 3.6], ["Cu", 10.6], ["Al", 4.6], ["Al", 4.4], ["Cu", 10.2], ["Al", 3.8], ["Al", 3.1], ["Cu", 9.2], ["Al", 3.4], ["Al", 3.4], ["Cu", 8.4], ["Al", 3.7]]}, "structure_in_r²SCAN": {"repeat_A": [[4.8699, 0.0, 0.0], [1.1798, 4.7248, 0.0]], "currents'_directions": {"[1-1-1]": [1.0, 0.0, 0.0], "[010]": [0.616, -0.788, 0.0]}, "atoms_A": [["Al", 4.29, 1.579, 7.535], ["Cu", 1.85, 1.358, 7.803], ["Al", 1.859, 3.858, 8.197], ["Al", 4.328, 4.498, 9.351], ["Cu", 3.124, 2.304, 9.729], ["Al", 0.697, 1.667, 10.031], ["Al", 1.908, 3.941, 11.219], ["Cu", 4.338, 3.241, 11.59], ["Al", 3.088, 1.035, 11.902], ["Al", 0.735, 1.613, 13.09], ["Cu", 0.679, 4.138, 13.438], ["Al", 3.094, 3.463, 13.777], ["Al", 3.067, 1.024, 14.88], ["Cu", 1.836, 5.093, 15.324], ["Al", 0.681, 2.879, 15.626], ["Al", 3.178, 3.479, 16.666], ["Cu", 1.969, 1.311, 17.177], ["Al", -0.565, 1.063, 17.378], ["Cl", 1.77, 5.653, 19.227]]}, "notes_on_the_results": {"doubts": ["Of the bare film. An atom moved by 0.6 Å from the ideal cut, so this has partly rebuilt itself, and may no longer have the named faces or the crystal's packing."]}, "run_times": ["r²SCAN relaxation of a bulk crystal, in VASP, 2 runs (6 atoms): 89 to 274 s each on 16 vCPUs (AMD EPYC).", "r²SCAN bands of a bulk crystal, in VASP (6 atoms): 454 s on 32 vCPUs (AMD EPYC).", "PBEsol relaxation of a bulk crystal, in VASP, 2 runs (6 atoms): 40 to 126 s each on 16 vCPUs (AMD EPYC).", "PBEsol bands of a bulk crystal, in VASP (6 atoms): 163 s on 32 vCPUs (AMD EPYC).", "RPBE relaxation of a bulk crystal, in VASP, 2 runs (6 atoms): 39 to 134 s each on 16 vCPUs (AMD EPYC).", "RPBE bands of a bulk crystal, in VASP (6 atoms): 176 s on 32 vCPUs (Intel Xeon).", "PBEsol relaxation of a film, in VASP, 9 runs (18 to 19 atoms): 179 to 2,193 s each on 16 vCPUs (AMD EPYC, Intel Xeon).", "r²SCAN relaxation of a film, in VASP, 2 runs (18 to 19 atoms): 2,727 to 6,001 s each on 16 vCPUs (AMD EPYC, Intel Xeon).", "r²SCAN single point of a film, in VASP, 5 runs (18 to 19 atoms): 1,422 to 3,533 s each on 16 vCPUs (AMD EPYC, Intel Xeon).", "r²SCAN bands of a film, in VASP, 2 runs (18 to 19 atoms): 3,998 to 4,622 s each on 16 vCPUs (AMD EPYC).", "r²SCAN single point of a bulk crystal, in VASP (6 atoms): 429 s on 16 vCPUs (Intel Xeon).", "PBEsol bands of a film, in VASP, 2 runs (18 to 19 atoms): 1,896 to 1,993 s each on 16 vCPUs (AMD EPYC).", "PBEsol single point of a bulk crystal, in VASP (6 atoms): 196 s on 16 vCPUs (AMD EPYC).", "RPBE bands of a film, in VASP, 2 runs (18 to 19 atoms): 1,851 to 1,892 s each on 16 vCPUs (AMD EPYC, Intel Xeon).", "RPBE single point of a bulk crystal, in VASP (6 atoms): 186 s on 16 vCPUs (AMD EPYC).", "PBEsol relaxation of a film, in VASP, which ended unfinished, 4 runs (19 atoms): 2,915 to 3,400 s each on 16 vCPUs (AMD EPYC, Intel Xeon).", "r²SCAN relaxation of a molecule, in VASP, 2 runs (2 atoms): 20 to 36 s each on 16 vCPUs (Intel Xeon).", "r²SCAN single point of a molecule, in VASP (2 atoms): 18 s on 16 vCPUs (AMD EPYC).", "PBEsol single point of a film, in VASP (18 atoms): 750 s on 16 vCPUs (AMD EPYC).", "PBEsol relaxation of a molecule, in VASP, 2 runs (2 atoms): 10 to 11 s each on 16 vCPUs (Intel Xeon).", "PBEsol single point of a molecule, in VASP (2 atoms): 6 s on 16 vCPUs (Intel Xeon).", "RPBE single point of a film, in VASP (18 atoms): 839 s on 16 vCPUs (AMD EPYC).", "RPBE relaxation of a molecule, in VASP, 2 runs (2 atoms): 8 to 14 s each on 16 vCPUs (AMD EPYC).", "RPBE single point of a molecule, in VASP (2 atoms): 9 s on 16 vCPUs (AMD EPYC)."]}